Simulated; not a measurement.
{"formula": "Na2AgSnCl6", "space_group": "R3", "property": "electric field gradients and quadrupole couplings", "method": {"name": "r²SCAN+rVV10", "program": "dft", "known_error": "In our tests on 74 crystals, 83 quadrupole couplings of various elements lay typically 10% from the measured ones, and within 25% four times in five, though small ones can be far off."}, "notes": ["The gradients are for atoms at rest. Vzz is the tensor's principal value of largest size. A coupling is the size of eQVzz/h, for the isotope's tabulated quadrupole moment Q (Stone, IAEA, INDC(NDS)-0833, 2021). A site's number counts its element's sites in the structure's order.", "Spin–orbit coupling is left out, which can move the gradients at and beside Sn. In our tests it moved some heavy elements' by next to nothing, and Bi's in Bi₂Se₃ by over half."], "caution": "The crystal's structure or ground state is in some doubt; see the notes after the results.", "values": {"sites": {"Na1": {"Vzz_1e21_V_per_m2": 0.18, "asymmetry": 0.0, "isotope": "23Na", "quadrupole_coupling_size_MHz": 0.448, "highest_NQR_line_MHz": 0.224}, "Na2": {"Vzz_1e21_V_per_m2": 0.25, "asymmetry": 0.0, "isotope": "23Na", "quadrupole_coupling_size_MHz": 0.632, "highest_NQR_line_MHz": 0.316}, "Ag": {"Vzz_1e21_V_per_m2": -0.38, "asymmetry": 0.0}, "Sn": {"Vzz_1e21_V_per_m2": -0.2, "asymmetry": 0.0}, "Cl1": {"Vzz_1e21_V_per_m2": 12.5, "asymmetry": 0.24, "Vzz_axis": "at 12° to its shortest bond (to Sn)", "isotope": "35Cl", "quadrupole_coupling_size_MHz": 24.7, "highest_NQR_line_MHz": 12.4}, "Cl2": {"Vzz_1e21_V_per_m2": 13.4, "asymmetry": 0.21, "Vzz_axis": "towards a neighbouring Sn", "isotope": "35Cl", "quadrupole_coupling_size_MHz": 26.5, "highest_NQR_line_MHz": 13.3}}}, "structure": {"cell": {"a": 6.821, "c": 18.495}, "sites": [["Na", "3a", 0, 0, 0], ["Na", "3a", 0, 0, 0.4951], ["Ag", "3a", 0, 0, 0.1956], ["Sn", "3a", 0, 0, 0.6919], ["Cl", "9b", 0.0403, 0.352, 0.2696], ["Cl", "9b", 0.0422, 0.702, 0.7695]], "relaxed_in": "r²SCAN+rVV10", "starting_structure": "a calculated one from the Alexandria database"}, "ground_state": {"method": "r²SCAN+rVV10", "program": "dft", "energy_above_hull_meV_per_atom": 67, "magnetic_order": "none"}, "notes_on_the_results": {"notes": ["By Löwdin's projections, Cl1's p orbital along the axis of Vzz holds 1.70 electrons, and the two across it 1.93 each on average; Cl2's p orbital along the axis of Vzz holds 1.68 electrons, and the two across it 1.93 each on average. These counts move charge from anions to cations, so they compare only between sites with like neighbours, and to about 0.03 electron. In our tests such counts followed large changes of a gradient, but not always those of about 10%.", "At Na1, Na2, Ag and Sn, a coarser mesh of k-points may change the gradient by up to a quarter, or by 0.04 × 10²¹ V/m² where it is small.", "The remaining notes are on the crystal's structure and ground state.", "In our runs, under 1% of the halogen-rich crystals that began from a measured structure were metals without moments. So the real crystal may distort, split its valences or take moments, and have a gap, though HSE06 seldom opened one in such a metal's own structure."]}, "run_times": {"this_property": ["r²SCAN+rVV10 single point with electric field gradients, 2 runs (10 atoms): 15 s (800 k-points) and 25 s (12×12×12 k-mesh) on 16 vCPUs (AMD EPYC).", "r²SCAN+rVV10 single point (10 atoms, 432 k-points): 17 s on 16 vCPUs (Intel Xeon).", "Together these used 15 vCPU-minutes."]}}